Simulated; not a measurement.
{"formula": "Y3RhAu2In3", "space_group": "P-62m", "property": "relaxed structure and formation energy", "method": {"name": "r²SCAN", "program": "our DFT code", "known_error": "On alloys and other crystals with few anions or none in our tests, it missed measured formation enthalpies by 0.05 eV per atom and volumes by 1.5% on average. Its competing phases and elements may have used one too. Put on one zero, their energies agreed within 0.13 meV per atom in nine of ten, but about one magnetic run in fifty ended in another state."}, "notes": ["A learned potential took the relaxation's first steps, and DFT finished it. No distortion of lower symmetry was looked for, except any that an order of spins or orbitals brings, so the crystal may be unstable against one.", "The values with spin–orbit coupling rest on a further run, with no atom moved. All the others leave it out. In our tests on six compounds, our DFT code and VASP differed by 0.01 eV per atom on average in the coupling's effect on the formation energy.", "The hull is built from a list of measured and predicted phases of these elements, in the same method. Most of those were relaxed by a learned potential and then loosely by DFT, which in a few left the potential's cell as it was.", "In our tests the cohesive energies of 22 transition metals missed by 0.4 eV per atom on average, and a compound carries its elements' errors in proportion.", "The states at the Fermi level are averaged over about 0.1 eV.", "The formation energy is relative to hcp Y (ferromagnetic in r²SCAN, unlike the real metal; the moments lower that metal by about 40 meV per Y atom), fcc Rh, fcc Au and tetragonal In.", "Our list of phases has no other structure of this formula, so none was compared."], "structure": {"cell": {"a": 7.698, "c": 3.895}, "sites": [["Y", "3f", 0.4018, 0, 0], ["Rh", "1a", 0, 0, 0], ["Au", "2d", "1/3", "2/3", 0.5], ["In", "3g", 0.7478, 0, 0.5]], "relaxed_in": "r²SCAN", "before_relaxation": {"source": "a calculated one from the Open Quantum Materials Database", "space_group": "P-62m", "cell": {"a": 7.786, "c": 3.879}, "sites": [["Y", "3f", 0.3994, 0, 0], ["Rh", "1a", 0, 0, 0], ["Au", "2d", "1/3", "2/3", 0.5], ["In", "3g", 0.7455, 0, 0.5]]}}, "values": {"formation_energy_eV_per_atom": -0.882, "energy_above_hull_meV_per_atom": 0, "cohesive_energy_eV_per_atom": 4.42, "band_gap_eV": 0.0, "states_at_fermi_level_per_eV_per_atom": 0.54, "unenhanced_sommerfeld_coefficient_mJ_per_K2_per_mol_of_atoms": 1.28, "density_g_per_cm3": 9.2, "volume_Å3_per_atom": 22.21, "magnetic_order": "none", "formation_energy_with_spin_orbit_eV_per_atom": -0.906, "band_gap_with_spin_orbit_eV": 0.0, "states_at_fermi_level_with_spin_orbit_per_eV_per_atom": 0.58, "dimensions_of_bonding": 3, "is_polar": false, "nearest_neighbours_Å": {"Rh–In": 2.75, "Au–In": 2.93, "Y–Au": 3.05}, "neighbours": {"Y": "4 Au at 3.05 Å, 1 Rh at 3.09 Å and 6 In (2 at 3.30 and 4 at 3.34 Å)", "Rh": "6 In at 2.75 Å and 3 Y at 3.09 Å", "Au": "3 In at 2.93 Å and 6 Y at 3.05 Å", "In": "2 Rh at 2.75 Å, 2 Au at 2.93 Å, 6 Y (2 at 3.30 and 4 at 3.34 Å) and 2 In at 3.36 Å"}, "shortest_distances_of_other_pairs_Å": {"Y–Y": 3.9, "Rh–Rh": 3.9, "Au–Au": 3.9}, "lowest_mixture_of_other_formulas": [{"formula": "YAuIn", "space_group": "P-62m", "share_of_atoms": 0.667, "formation_energy_eV_per_atom": -0.868, "structure_is_from": "the Materials Project"}, {"formula": "YRhIn", "space_group": "Pnma", "share_of_atoms": 0.333, "formation_energy_eV_per_atom": -0.839, "structure_is_by_analogy": true}], "energy_above_that_mixture_meV_per_atom": -24}, "notes_on_the_results": {"notes": ["The relaxed crystal is itself among the listed phases, one from OQMD.", "No lower state came from starting with parallel spins."]}, "run_times": {"relaxation_and_ground_state": ["The learned potential PET-MAD, first guess at the structure, which DFT may not use (9 atoms): 12 s on 4 vCPUs (AMD EPYC).", "Our DFT code, r²SCAN single point, 5 runs (9 atoms): from 14 s (225 k-points, light settings) to 29 s (637 k-points) on 4 vCPUs (AMD EPYC), summing to 1.8 min.", "Our DFT code, r²SCAN relaxation (9 atoms, 250 k-points, 6 steps): 38 s on 4 vCPUs (AMD EPYC).", "Our DFT code, r²SCAN relaxation (9 atoms, 637 k-points, 5 steps): 18 s on 16 vCPUs (AMD EPYC).", "Our DFT code, r²SCAN single point with band energies (9 atoms, 250 k-points, bands at 128 k-points): 16 s on 16 vCPUs (AMD EPYC).", "Our DFT code, r²SCAN single point with density of states (9 atoms, 128 k-points, 1,024-point k-mesh for the density of states): 28 s on 4 vCPUs (AMD EPYC).", "Our DFT code, r²SCAN+SOC single point with density of states (9 atoms, 128 k-points, 1,024-point k-mesh for the density of states): 33 s on 16 vCPUs (AMD EPYC).", "Together these used 30 vCPU-minutes."]}}